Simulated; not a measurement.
{"formula": "Cu2CdB2O6", "space_group": "P2_1/c", "property": "magnetic ground state among collinear orders", "method": {"name": "r²SCAN", "program": "dft", "known_error": "On insulators without a U in our tests, it told rightly whether a magnet has a net moment or is an antiferromagnet in 124 of 135, missed measured ordered moments by 0.4 μB on average, and gave an order to 9 of 22 that really have none. Its competing phases and elements may have used any of our builds. Put on one zero, their energies agreed within 0.13 meV per atom in nine of ten, but about one magnetic run in fifty ended in another state."}, "notes": ["The moments are spins alone, and a site's is that within a sphere whose radius is about 0.4 of its atom's shortest bond.", "A label such as Cu1 counts that element's sites, in the structure's order."], "caution": "Some of these results are doubtful; see the notes after them.", "structure": {"cell": {"a": 3.45, "b": 15.113, "c": 9.337, "beta": 93.67}, "sites": [["Cu", "4e", 0.1825, 0.2464, 0.1318], ["Cu", "4e", 0.1853, 0.0404, 0.6338], ["Cd", "4e", 0.2933, 0.6313, 0.6149], ["B", "4e", 0.2896, 0.6528, 0.0815], ["B", "4e", 0.3923, 0.0889, 0.1853], ["O", "4e", 0.1563, 0.5731, 0.0333], ["O", "4e", 0.1837, 0.1495, 0.734], ["O", "4e", 0.2153, 0.124, 0.0625], ["O", "4e", 0.2413, 0.7301, 0.0092], ["O", "4e", 0.4569, 0.0035, 0.2136], ["O", "4e", 0.4952, 0.6579, 0.2172]], "relaxed_in": "r²SCAN", "starting_structure": "a measured one from the Crystallography Open Database"}, "values": {"magnetic_order": "antiferromagnetic", "kind_of_order_is_decided_in_this_method": true, "net_moment_μB_per_formula_unit": 0.0, "site_moments_μB": {"Cu1": [0.65, -0.65], "Cu2": [0.67, -0.67], "O2": [0.19, -0.19], "O3": [0.05, -0.05], "O4": [0.07, -0.07], "O5": [0.06, -0.06]}, "list_of_orders": [{"order": "the ground state's order (spins opposed in all of the Cu2–Cu2 pairs at 2.97 Å, none of the Cu1–Cu2 pairs at 3.23 Å, none of the Cu1–Cu1 pairs at 3.45 Å, all at 4.67 Å and none of the Cu1–Cu2 pairs at 5.05 Å)", "energy_meV_per_magnetic_atom": -11.2}, {"order": "spins opposed in all of the Cu2–Cu2 pairs at 2.97 Å, none of the Cu1–Cu2 pairs at 3.23 Å, all of the Cu1–Cu1 pairs at 3.45 Å, none at 4.67 Å and all of the Cu1–Cu2 pairs at 5.05 Å", "energy_meV_per_magnetic_atom": -10.8}, {"order": "spins opposed in all of the Cu2–Cu2 pairs at 2.97 Å, 1/4 of the Cu1–Cu2 pairs at 3.23 Å, none of the Cu1–Cu1 pairs at 3.45 Å, half at 4.67 Å and 1/4 of the Cu1–Cu2 pairs at 5.05 Å", "energy_meV_per_magnetic_atom": -9.3}, {"order": "parallel spins", "energy_meV_per_magnetic_atom": 0}]}, "ground_state": {"method": "r²SCAN", "program": "dft", "energy_above_hull_meV_per_atom": 31}, "notes_on_the_results": {"notes": ["By their coarse meshes of k-points, the list's energies can be several meV off.", "Spins are opposed in all of the Cu2–Cu2 pairs at 2.99 Å and in none of the Cu1–Cu2 pairs at 3.22 Å. The spins form (001) layers 2.2 to 2.5 Å apart, two up and two down.", "This is the lowest state found from 45 collinear starts. The list's distances and energies, per Cu, are from rougher runs with fewer k-points, on the structure relaxed from parallel spins. With the two compared states relaxed and with the full k-points, this state lies 12.0 meV per Cu below parallel spins. The list leaves out further states, from −9.3 up.", "Without a U, the gap in r²SCAN of a compound with moments on an open d shell can be several times too narrow."]}}